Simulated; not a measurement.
{"formula": "MnRhPtAl", "space_group": "I-4m2", "property": "relaxed structure and formation energy", "method": {"name": "r²SCAN", "program": "our DFT code", "known_error": "On magnetic metals in our tests, it missed measured formation enthalpies by 0.08 eV per atom and volumes by 2% on average. Its competing phases and elements may have used any of our builds. Put on one zero, their energies agreed within 0.13 meV per atom in nine of ten, but about one magnetic run in fifty ended in another state."}, "notes": ["A learned potential took the relaxation's first steps, and DFT finished it. No distortion of lower symmetry was looked for, except any that an order of spins or orbitals brings, so the crystal may be unstable against one.", "The values with spin–orbit coupling rest on a further run, with no atom moved and the spins started along c. All the others leave it out. In our tests on six compounds, our DFT code and VASP differed by 0.01 eV per atom on average in the coupling's effect on the formation energy.", "The hull is built from a list of measured and predicted phases of these elements, in the same method. Most of those were relaxed by a learned potential and then loosely by DFT, which in a few left the potential's cell as it was.", "In our tests the cohesive energies of 22 transition metals missed by 0.4 eV per atom on average, and a compound carries its elements' errors in proportion.", "The states at the Fermi level are averaged over about 0.1 eV.", "Our list of phases has no other structure of this formula, so none was compared.", "r²SCAN can give a metal moments that are too large, or that the real one lacks, and can choose the wrong order."], "caution": "Some of these results are doubtful; see the notes after them.", "values": {"formation_energy_eV_per_atom": -0.897, "energy_above_hull_meV_per_atom": 66, "cohesive_energy_eV_per_atom": 5.38, "band_gap_eV": 0.0, "states_at_fermi_level_per_eV_per_atom": 0.14, "unenhanced_sommerfeld_coefficient_mJ_per_K2_per_mol_of_atoms": 0.33, "density_g_per_cm3": 11.23, "volume_Å3_per_atom": 14.05, "magnetic_order": "antiferromagnetic", "kind_of_order_is_decided_in_this_method": true, "net_moment_μB_per_formula_unit": 0.0, "formation_energy_with_spin_orbit_eV_per_atom": -0.884, "band_gap_with_spin_orbit_eV": 0.0, "states_at_fermi_level_with_spin_orbit_per_eV_per_atom": 0.15, "dimensions_of_bonding": 3, "is_polar": false, "nearest_neighbours_Å": {"Mn–Pt": 2.64, "Mn–Rh": 2.64, "Rh–Al": 2.64}, "neighbours": {"Mn": "4 Rh at 2.64 Å, 4 Pt at 2.64 Å and 4 Al at 2.91 Å", "Rh": "4 Mn at 2.64 Å, 4 Al at 2.64 Å and 4 Pt at 2.91 Å", "Pt": "4 Mn at 2.64 Å, 4 Al at 2.64 Å and 4 Rh at 2.91 Å", "Al": "4 Rh at 2.64 Å, 4 Pt at 2.64 Å and 4 Mn at 2.91 Å"}, "lowest_mixture_of_other_formulas": [{"formula": "RhAl", "space_group": "Pm-3m", "share_of_atoms": 0.5, "formation_energy_eV_per_atom": -1.167, "structure_is_from": "the Materials Project"}, {"formula": "MnPt", "space_group": "P4/mmm", "share_of_atoms": 0.5, "formation_energy_eV_per_atom": -0.76, "structure_is_from": "the Materials Project"}], "energy_above_that_mixture_meV_per_atom": 66}, "structure": {"cell": {"a": 4.113, "c": 6.644}, "sites": [["Mn", "2a", 0, 0, 0], ["Rh", "2c", 0, 0.5, 0.25], ["Pt", "2d", 0, 0.5, 0.75], ["Al", "2b", 0, 0, 0.5]], "relaxed_in": "r²SCAN", "before_relaxation": {"source": "a calculated one from the Alexandria database", "space_group": "F-43m", "cell": {"a": 6.117}, "sites": [["Mn", "4a", 0, 0, 0], ["Rh", "4c", 0.25, 0.25, 0.25], ["Pt", "4d", 0.75, 0.75, 0.75], ["Al", "4b", 0.5, 0.5, 0.5]]}}, "notes_on_the_results": {"notes": ["The crystal's relaxation began in space group F-43m with 4 atoms in the primitive cell, and didn't keep that symmetry.", "The formation energy is relative to antiferromagnetic δ-Mn (lower in r²SCAN than its usual form), fcc Rh, fcc Pt and fcc Al.", "Against the structure on which the magnetic orders were first compared, the lowest one's relaxation strains the crystal by up to 8.8%.", "Its electrons could fill whole bands, but these overlap the next by at least 1.56 eV."]}, "run_times": {"relaxation_and_ground_state": ["The learned potential PET-OMat, first guess at the structure, which DFT may not use (4 atoms): 10 s on 4 vCPUs (AMD EPYC).", "Our DFT code, r²SCAN single point, 11 runs (spin-polarised): from 9 s (4 atoms, 6×6×6 k-mesh) to 86 s (8 atoms, 768 k-points) on 4 vCPUs (Intel Xeon), summing to 5.5 min.", "Our DFT code, r²SCAN relaxation (4 atoms, 9×9×9 k-mesh, spin-polarised, 4 steps): 16 s on 4 vCPUs (Intel Xeon).", "Our DFT code, r²SCAN relaxation, 6 runs (spin-polarised): from 12 s (4 atoms, 16×16×16 k-mesh, 4 steps) to 27 s (8 atoms, 384 k-points, 8 steps) on 16 vCPUs (Intel Xeon), summing to 1.9 min.", "Our DFT code, r²SCAN single point with band energies (8 atoms, 720 k-points, bands at 193 k-points, spin-polarised): 20 s on 16 vCPUs (Intel Xeon).", "Our DFT code, r²SCAN single point with density of states (8 atoms, 245 k-points, 1,960-point k-mesh for the density of states, spin-polarised): 22 s on 16 vCPUs (Intel Xeon).", "Our DFT code, r²SCAN+SOC single point with density of states (8 atoms, 245 k-points, 1,960-point k-mesh for the density of states): 40 s on 16 vCPUs (AMD EPYC).", "Together these used 75 vCPU-minutes."]}}